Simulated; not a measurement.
{"formula": "Ta2Pt3Se8", "space_group": "Pbam", "property": "point defect", "of": {"defect": "interstitial Pt"}, "method": {"name": "r²SCAN supercell at one k-point, searched from several starting structures in PBEsol, corrected for its size, and set against HSE06's band edges", "program": "VASP 6.6.1, with our DFT code for the band edges and the permittivity, our DFT code for the search for higher spins, and pydefect 0.10.1 for the correction"}, "notes": ["Charges from +4 to −2 were calculated, in a supercell of 78 atoms whose images lie 10.8 Å apart. There, at one mean-value k-point, away from Γ, VASP relaxed 17 defect structures with PBEsol, and then, with r²SCAN, the best at each charge that the defect held. A relaxation stops, often at its first step in the second functional, once it is predicted to gain under 4 meV more in the first or 8 meV in the second, and that gain is counted. One that runs out of steps may have up to 50 meV left. The size correction (after Kumagai and Oba) uses a static permittivity of 11.7 to 18.6 by axis."], "caution": "Some of these results are doubtful; see the notes after them.", "structure": {"cell": {"a": 11.07, "b": 15.297, "c": 3.587}, "sites": [["Pt", "2a", 0, 0, 0], ["Pt", "4g", 0.1441, 0.2778, 0], ["Ta", "4h", 0.2006, 0.8749, 0.5], ["Se", "4g", 0.0308, 0.8418, 0], ["Se", "4g", 0.2216, 0.9996, 0], ["Se", "4h", 0.0667, 0.3747, 0.5], ["Se", "4h", 0.2347, 0.7085, 0.5]], "relaxed_in": "r²SCAN", "starting_structure": "a calculated one from the Materials Project"}, "values": {"host_band_gap_eV": 1.17, "stable_charges": null, "transition_levels": [{"charges": "+1/0", "above_valence_band_eV": 0.5, "below_conduction_band_eV": 0.66}], "formation_energy_with_fermi_level_at_valence_band_top_eV": {"+1": 1.54, "0": 2.04, "-1": 3.54, "-2": 5.11}, "formation_energy_with_fermi_level_in_mid_gap_eV": 2.04, "growth_for_these_energies": {"favours_the_defect": "most", "chemical_potentials_from_elements_at_0_K_eV": {"Pt": -0.3}, "in_equilibrium_with": ["solid PtSe₂ from the Materials Project", "solid TaPt₃ from the Materials Project"]}, "opposite_growth": {"chemical_potentials_from_elements_at_0_K_eV": {"Pt": -1.07}, "in_equilibrium_with": ["solid PtSe₂ from the Materials Project", "solid Ta₂PtSe₆ (structure by analogy)"], "adds_to_formation_energy_eV": 0.77}, "unpaired_electrons": {"+1": 1, "0": 0}, "capture_of_a_carrier": {"charge_before": 1, "captures": "electron", "zero_phonon_line_eV": 0.66, "relaxation_energy_eV": 0.1, "mean_phonon_energy_meV": null, "huang_rhys_factor": null, "classical_barrier_to_nonradiative_capture_eV": null, "emission_peak_if_radiative_eV": 0.57, "emission_width_at_300_K_eV": 0.17}}, "ground_state": {"method": "r²SCAN", "program": "our DFT code", "energy_above_hull_meV_per_atom": 0, "magnetic_order": "none"}, "notes_on_the_results": {"notes": ["Aligned by the mean electrostatic potential, HSE06's valence-band top lies 0.25 eV below r²SCAN's, and its conduction-band bottom 0.06 eV above r²SCAN's, whose gap is 0.86 eV with the supercell's settings. These values leave out spin–orbit coupling, which narrows the ground state's gap by 0.05 eV. Unless it is said below, a deep level stays put while those edges move, so its depth changes by that edge's shift.", "No negative state was found to be stable in the gap (though the crossing (0/−1) lies only 0.33 eV inside the conduction band).", "At a charge of +1, with one unpaired electron and 40% of the atoms' spin on one Pt, it has 5 Se at 2.49 to 2.84 Å and 1 Pt at 2.91 Å. At a charge of 0, it has 5 Se at 2.46 to 2.90 Å and 1 Pt at 2.94 Å.", "At a charge of −2 it or the atoms near it can rearrange, but the best such structure that was found seems to miss being stable by 0.73 eV (which isn't settled) where it comes nearest: it has 2 Pt at 2.62 Å, 4 Se at 2.61 to 2.92 Å and 2 Ta at 2.76 to 3.11 Å.", "From its element at 0 K, whatever else that would form, it costs 0.30 eV less.", "Where a closed shell's last filled and first empty orbitals lay close in energy and were at least partly localised, our DFT code relaxed it in r²SCAN both without spin and as a triplet. For the charge of +2, where they lay 0.21 eV apart, the triplet was then relaxed in VASP too, and there it lies 0.05 eV lower than the closed shell, and so takes its place. So the spin at +2 is unsure in r²SCAN. No state with opposed spins and no net moment was sought.", "At a charge of +1 the defect can capture an electron from the conduction-band bottom, which frees 0.66 eV. The atoms then move, by 3.0 amu^½ Å in mass-weighted distance, and give 0.10 eV to phonons, so the emission peaks at 0.57 eV. Of that relaxation, 0.02 eV is the correction for the cell's size, mostly for the ions' polarisation beyond it. The motion and its forces are only those within the cell. They relax too little within the cell for the phonons' energy to be told from noise, but by a classical estimate the band is 0.17 eV wide at half its height at 300 K. As it came, that energy is 16 meV, for a Huang–Rhys factor of 5.9, which is only for information. The two states' parabolas cross 0.84 eV up, which is the classical barrier to capture without light. Any error in HSE06's gap passes into these energies. This isn't the light of a transition within Pt's own d or f shells, which wasn't calculated. With so little relaxation the barrier can't be told from noise either. In our tests in GaN, this method's emission peaks were 0.15 to 0.9 eV too low.", "Where Pt has a partly filled d or f shell, its levels are less sure, since r²SCAN misplaces such a shell. This method has missed carriers that trap themselves on low-spin Co in its oxides, so it may miss one on Pt here, and a level near a band edge may in truth be deeper. At a charge of −2, besides the usual starting structures, one of the structures began with this Pt in the void that it takes at a charge of 0, and one in another void that was used for the positive charges. No such starting structure gave a lower state that holds its charge.", "This method gives each carrier all of its band edge's move from r²SCAN to HSE06, or none of it, though a carrier may really take a part. Carriers that several atoms near the defect share are given none, which may leave the calculated state too low at a charge of +1. Carriers in a wide orbital are given all of it, which raises the calculated state by 0.5 eV at a charge of +2, 0.1 eV at −1 and 0.1 eV at −2, and may be too much. So the energy at a charge of +2 turns on that, and isn't settled. That leaves the list of stable charges unsettled.", "These numbers aren't settled, and are only for information. The charges that came out stable are +1 and 0. With the Fermi level at the valence-band top, the formation energy came out at 1.88 eV at a charge of +2.", "At a charge of −1, where it isn't stable, the last carriers may be the band's own, which only so small a cell holds near the defect. Each charge's spin was chosen at a k-point that splits degenerate levels, and in PBEsol unless another came close there or a triplet was run as above, so a higher one may be the true one. Only its likeliest places were calculated, so a lower one may have been missed. Only the nearest neighbours are listed, so longer bonds may be left out.", "The remaining notes are on the crystal's structure and ground state.", "At its size, the gap in r²SCAN is typically 20 to 40% too narrow, by our tests, and can be under half the real one."], "on_the_method": {"known_error": "This sort of defect wasn't checked systematically, but donors' levels deeper than 0.1 eV were 0.4 eV from measured ones on average, and anion vacancies' 0.6 eV; formation energies were 0.5 eV off for Schottky and Frenkel pairs, nearly all in halides, and a like calculation of neutral oxygen vacancies was 0.8 eV off."}}, "run_times": {"this_property": ["Our DFT code, r²SCAN single point (26 atoms, 20 k-points): 24 s on 4 vCPUs (AMD EPYC).", "Our DFT code, HSE06 single point with band energies (26 atoms, 24 k-points, bands at 2 k-points): 5.2 min on 32 vCPUs (AMD EPYC).", "Our DFT code, HSE06 single point (26 atoms, 24 k-points): 4.2 min on 32 vCPUs (AMD EPYC).", "Our DFT code, r²SCAN single point with band energies (26 atoms, 32 k-points, bands at 4 k-points): 42 s on 4 vCPUs (AMD EPYC).", "Our DFT code, r²SCAN DFPT Γ-point phonons, permittivity and Born charges with their ground state (26 atoms, 40 k-points, further k-points of its own for the field's response): 15 s on one H100 GPU.", "pydefect, finite-size charge corrections, 21 runs: 2 to 3 s each on 4 vCPUs, summing to 47 s.", "Our DFT code, r²SCAN relaxation of a supercell's atoms, to compare its spins, 2 runs (79 atoms, 1 k-point): 4.1 min (3 steps) and 27 min (spin-polarised, 5 steps) on 4 vCPUs (Intel Xeon).", "Its runs, timed or not, include those on the perfect crystal, and any on an element, but not those behind its hull of competing phases."]}}